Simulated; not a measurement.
{"formula": "Cs2PaI5Cl", "space_group": "I4mm", "property": "Bader charges", "method": {"name": "r²SCAN+rVV10, with Bader's analysis of the density", "program": "our DFT code", "known_error": "In our tests on over 100 crystals, our DFT code's and VASP's mean charges of an element differed by 0.01 e in the median, and by about 0.3 e at most, in perchlorates, where our DFT code's match a calculation with all the electrons."}, "notes": ["A Bader charge is not an oxidation state: in a salt it's usually smaller, and in an alloy it also counts how the atoms share the space.", "Our own script averages the atoms' charges, and gives any maximum of the density on a bond between two like atoms of a non-metal or metalloid to those atoms.", "The values leave out spin–orbit coupling.", "The remaining notes are on the crystal's structure and ground state.", "Few compounds of Pa have been made, so a missing competing phase is likelier than usual.", "A partly filled 5f shell has several states in r²SCAN, and a calculation can end in one that is up to 0.1 eV per atom above the lowest, with another gap and another ranking of the magnetic orders.", "r²SCAN puts the filled 5f levels of protactinium too high and the empty ones too low, so the real gap may be much wider than r²SCAN's, as it was by 1.5 to 2 eV in our tests of three dioxides.", "With spin–orbit coupling a gap in r²SCAN+rVV10 is usually too narrow, so it needn't be nearer the real one than the gap without.", "r²SCAN+rVV10 can choose the wrong magnetic order, or give one to a crystal that really has none."], "caution": "The crystal's structure or ground state is in some doubt; see the notes after the results.", "structure": {"cell": {"a": 8.409, "c": 11.375}, "sites": [["Cs", "4b", 0, 0.5, 0], ["Pa", "2a", 0, 0, 0.2431], ["I", "2a", 0, 0, 0.5079], ["I", "8c", 0.255, 0.255, 0.2516], ["Cl", "2a", 0, 0, 0.0143]], "relaxed_in": "r²SCAN+rVV10", "starting_structure": "a calculated one from the Alexandria database"}, "values": {"mean_charges_e": {"Cs": 0.85, "Pa": 2.16, "I": -0.63, "Cl": -0.7}, "mean_basin_volumes_Å3": {"Cs": 42.1, "Pa": 21.5, "I": 51.5, "Cl": 38.3}}, "ground_state": {"method": "r²SCAN+rVV10", "program": "our DFT code", "energy_above_hull_meV_per_atom": 10, "magnetic_order": "antiferromagnetic", "kind_of_order_is_decided_in_this_method": false}, "notes_on_the_results": {"notes": ["The remaining notes are on the crystal's structure and ground state.", "The ground state's moments on protactinium are the spins alone, without the orbital moments that spin–orbit coupling brings. The real moments on protactinium, and their order, may be quite different, or they may vanish.", "The magnetic order is undecided, since the lowest states are too close to rank with confidence. The spins lie 8.2 Å or more apart and hardly couple, so they would be paramagnetic at all but the lowest temperatures.", "The gap depends on the order: in r²SCAN+rVV10 and on the same k-points, another state, with a net moment of 1.0 μB per formula unit, has a gap that is 0.07 eV narrower."]}, "run_times": {"this_property": ["Our DFT code, r²SCAN+rVV10 single point with Bader charges (18 atoms, 64 k-points, spin-polarised): 2.2 min on 16 vCPUs (Intel Xeon)."]}}